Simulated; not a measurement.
{"formula": "LiCaMoF6", "space_group": "P4_2nm", "property": "electric field gradients and quadrupole couplings", "method": {"name": "r²SCAN+U (U = 2.7 eV on Mo)", "program": "dft", "known_error": "In our tests on 74 crystals, none a known magnet or with a U, 83 quadrupole couplings lay typically 10% from the measured ones, but small ones can be far off, and in four salts with nearly degenerate d orbitals Fe's Mössbauer splittings were mostly 1.6 to 3 times too large."}, "notes": ["The gradients are for atoms at rest. Vzz is the tensor's principal value of largest size. A coupling is the size of eQVzz/h, for the isotope's tabulated quadrupole moment Q (Stone, IAEA, INDC(NDS)-0833, 2021). A site's number counts its element's sites in the structure's order.", "The gradients are those of the magnetic state, whose order, uneven filling of the orbitals or slight distortion can give a site a gradient or an asymmetry that the structure's symmetry forbids. Where it makes a site's atoms differ, the largest is given. An NQR line leaves out the hyperfine field of that order, which would split it.", "The remaining notes are on the crystal's structure and ground state.", "The gap in r²SCAN+U may be too narrow, but a U on Mo or W can also open a gap in a crystal that is really a metal.", "r²SCAN+U can choose the wrong magnetic order, or give one to a crystal that really has none."], "caution": "The crystal's structure or ground state is in some doubt; see the notes after the results.", "values": {"sites": {"Li": {"Vzz_1e21_V_per_m2": -0.036, "asymmetry": 0.48, "Vzz_axis": "at right angles to c (towards a neighbouring F)", "isotope": "7Li", "quadrupole_coupling_size_MHz": 0.035, "highest_NQR_line_MHz": 0.018}, "Ca": {"Vzz_1e21_V_per_m2": 2.48, "asymmetry": 0.18, "isotope": "43Ca", "quadrupole_coupling_size_MHz": 2.44, "highest_NQR_line_MHz": 0.522}, "Mo": {"Vzz_1e21_V_per_m2": 2.91, "asymmetry": 0.15, "isotope": "95Mo", "quadrupole_coupling_size_MHz": 1.55, "highest_NQR_line_MHz": 0.462}, "F1": {"Vzz_1e21_V_per_m2": 6.88, "asymmetry": 0.28}, "F2": {"Vzz_1e21_V_per_m2": 7.69, "asymmetry": 0.48}, "F3": {"Vzz_1e21_V_per_m2": 7.55, "asymmetry": 0.38}}}, "structure": {"cell": {"a": 4.926, "c": 9.927}, "sites": [["Li", "2a", 0, 0, 0], ["Ca", "2a", 0, 0, 0.3305], ["Mo", "2a", 0, 0, 0.6645], ["F", "4c", 0.1822, 0.1822, 0.8294], ["F", "4c", 0.2001, 0.2001, 0.5098], ["F", "4c", 0.2032, 0.2032, 0.1563]], "relaxed_in": "r²SCAN+U (U = 2.7 eV on Mo)", "starting_structure": "a calculated one from the Alexandria database"}, "ground_state": {"method": "r²SCAN+U", "program": "dft", "energy_above_hull_meV_per_atom": 24, "magnetic_order": "ferromagnetic", "kind_of_order_is_decided_in_this_method": false}, "notes_on_the_results": {"notes": ["The remaining notes are on the crystal's structure and ground state.", "The magnetic order is undecided, since the lowest states are too close to rank with confidence."]}, "run_times": {"this_property": ["r²SCAN+U single point with electric field gradients (18 atoms, 192 k-points, spin-polarised): 31 s on 16 vCPUs (Intel Xeon)."]}}